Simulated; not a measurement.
{"formula": "Sc4CuAl", "space_group": "Cm", "property": "plasma frequency and Fermi velocity", "method": {"name": "r²SCAN", "program": "The DFT code and BoltzTraP2 26.3.1", "known_error": "In our tests on 28 metals, its plasma frequencies missed the measured ones by 13% in the median and were mostly too high, most of all in the magnets Fe and FeSn, at 1.7 and 2.6 times the measured."}, "notes": ["BoltzTraP2 interpolated the bands from 448 irreducible k-points. The sums over the Fermi surface are at 300 K, without spin–orbit coupling. The plasma frequency is Drude's, unscreened. All electrons are taken to have one mean free path λ, which isn't calculated. Correlations that make electrons heavier are left out.", "These are the figures of the magnetic order that is given, and can change much with that order.", "The remaining notes are on the crystal's structure and ground state.", "r²SCAN can give a metal moments that are too large, or that the real one lacks, and can choose the wrong order."], "caution": "The crystal's structure or ground state is in some doubt; see the notes after the results.", "values": {"plasma_frequency_eV": 2.58, "rms_fermi_velocity_1e5_m_per_s": 3.1, "resistivity_times_mean_free_path_1e-16_ohm_m2": 24.3, "lowest_plasma_frequency_eV": 1.4, "highest_plasma_frequency_eV": 3.73, "resistivity_times_mean_free_path_along_best_axis_1e-16_ohm_m2": 12.7, "resistivity_times_mean_free_path_along_worst_axis_1e-16_ohm_m2": 64.2, "spin_polarisation_of_current_percent": -4}, "structure": {"cell": {"a": 11.227, "b": 3.374, "c": 7.976, "beta": 123.27}, "sites": [["Sc", "2a", 0, 0, 0], ["Sc", "2a", 0.1857, 0, 0.7158], ["Sc", "2a", 0.4109, 0, 0.2682], ["Sc", "2a", 0.7261, 0, 0.3936], ["Cu", "2a", 0.7018, 0, 0.0043], ["Al", "2a", 0.4541, 0, 0.673]], "relaxed_in": "r²SCAN", "starting_structure": "a calculated one from the Alexandria database"}, "ground_state": {"method": "r²SCAN", "program": "dft", "energy_above_hull_meV_per_atom": 76, "magnetic_order": "ferromagnetic", "kind_of_order_is_decided_in_this_method": false}, "notes_on_the_results": {"notes": ["The plasma frequency is 3.73 eV along b, 2.04 at 5° from a and 1.40 at 5° from the normal to the ab plane, with a root mean square of 2.58.", "The resistivity times λ is 12.7 × 10⁻¹⁶ Ω m² along b, 34.1 at 4° from a and 64.2 at 4° from the normal to the ab plane, with a harmonic mean of 24.3.", "The mean plasma frequency is 1.79 eV for the majority spin and 1.86 eV for the minority spin, which add in squares. In these sums the two spins have 0.33 and 0.23 states per eV and atom, with root-mean-square velocities of 2.78 and 3.50 × 10⁵ m/s. With one relaxation time, the current's spin polarisation is 4%, in favour of the minority spin.", "The remaining notes are on the crystal's structure and ground state.", "The magnetic order is undecided, since the lowest states are too close to rank with confidence."]}, "run_times": {"this_property": ["r²SCAN single point with band energies, 3 runs (6 atoms, 810 k-points, spin-polarised): from 34 s (bands at 148 k-points) to 41 s (bands at 320 k-points) on 16 vCPUs (AMD EPYC), summing to 1.9 min.", "BoltzTraP2, band interpolation and Boltzmann transport, 2 runs (6 atoms, 12 bands): 5 s (148 irreducible k-points) and 6 s (448 irreducible k-points) on 4 vCPUs (AMD EPYC).", "Together these used 31 vCPU-minutes."]}}